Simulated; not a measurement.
{"formula": "ZrPd4Zn3", "space_group": "R-3m", "property": "plasma frequency and Fermi velocity", "method": {"name": "r²SCAN", "program": "The DFT code and BoltzTraP2 26.3.1", "known_error": "In our tests on 28 metals, its plasma frequencies missed the measured ones by 13% in the median and were mostly too high, most of all in the magnets Fe and FeSn, at 1.7 and 2.6 times the measured."}, "notes": ["BoltzTraP2 interpolated the bands from 512 irreducible k-points. The sums over the Fermi surface are at 300 K, without spin–orbit coupling. The plasma frequency is Drude's, unscreened. All electrons are taken to have one mean free path λ, which isn't calculated. Correlations that make electrons heavier are left out."], "structure": {"cell": {"a": 4.421, "c": 21.446}, "sites": [["Zr", "3a", 0, 0, 0], ["Pd", "6c", 0, 0, 0.1274], ["Pd", "6c", 0, 0, 0.382], ["Zn", "3b", 0, 0, 0.5], ["Zn", "6c", 0, 0, 0.2508]], "relaxed_in": "r²SCAN", "starting_structure": "a calculated one from the Alexandria database"}, "values": {"plasma_frequency_eV": 5.23, "rms_fermi_velocity_1e5_m_per_s": 6.21, "resistivity_times_mean_free_path_1e-16_ohm_m2": 11.3, "lowest_plasma_frequency_eV": 4.58, "highest_plasma_frequency_eV": 5.53, "resistivity_times_mean_free_path_along_best_axis_1e-16_ohm_m2": 10.3, "resistivity_times_mean_free_path_along_worst_axis_1e-16_ohm_m2": 14.1}, "ground_state": {"method": "r²SCAN", "program": "dft", "energy_above_hull_meV_per_atom": 39, "magnetic_order": "none"}, "notes_on_the_results": {"notes": ["The plasma frequency is 5.53 eV in the ab plane and 4.58 along c, with a root mean square of 5.23. On their own k-mesh, these sums have 0.41 states per eV and atom at the Fermi level.", "The resistivity times λ is 10.3 × 10⁻¹⁶ Ω m² in the ab plane and 14.1 along c, with a harmonic mean of 11.3."]}, "run_times": {"this_property": ["r²SCAN single point with band energies, 2 runs (8 atoms, 392 k-points): 16 s (bands at 88 k-points) and 23 s (bands at 169 k-points) on 4 vCPUs (AMD EPYC).", "r²SCAN single point with band energies, 3 runs (8 atoms, 392 k-points): from 11 s (bands at 512 k-points) to 14 s (bands at 320 k-points) on 16 vCPUs (AMD EPYC), summing to 37 s.", "BoltzTraP2, band interpolation and Boltzmann transport, 3 runs (8 atoms, 4 bands): from 8 s (88 irreducible k-points) to 10 s (512 irreducible k-points) on 4 vCPUs (AMD EPYC), summing to 26 s.", "Together these used 14 vCPU-minutes."]}}